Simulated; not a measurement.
{"formula": "Ag2Nb4O11", "space_group": "R3c", "property": "band gap", "method": {"name": "HSE06, without phonons or spin–orbit coupling, but for the values that name the coupling", "program": "dft", "known_error": "In our tests on 25 oxides of early transition metals to which it gave 2 to 4 eV, HSE06 missed the measured gap, mostly an edge of absorption, by 0.4 eV on average, and was usually too wide."}, "notes": ["HSE06's band edges were sought on its k-mesh, at points where the ground state's bands lie at or near their edges, and where its own levels pointed to a narrower gap. So a place that symmetry doesn't fix is usually taken from those bands, and is only rough.", "Coordinates of k are in the reciprocal axes of the conventional cell.", "The remaining notes are on the crystal's structure and ground state.", "A measured crystal that otherwise matches it is reported with a distortion to a lower symmetry, which the calculated one lacks."], "structure": {"cell": {"a": 6.208, "c": 37.245}, "sites": [["Ag", "6a", 0, 0, 0], ["Ag", "6a", 0, 0, 0.1585], ["Nb", "6a", 0, 0, 0.3272], ["Nb", "18b", 0.0038, 0.3663, 0.0795], ["O", "6a", 0, 0, 0.2405], ["O", "6a", 0, 0, 0.4263], ["O", "18b", 0.0356, 0.2772, 0.3634], ["O", "18b", 0.0833, 0.3878, 0.4685], ["O", "18b", 0.0856, 0.4176, 0.2484]], "relaxed_in": "r²SCAN", "starting_structure": "a calculated one from the Materials Project"}, "values": {"band_gap_eV": 3.83, "gap_type": "indirect, but nearly direct", "valence_top_at": "near k = (0.11, 0.11, 0)", "conduction_bottom_at": "near k = (0.2, 0.2, 0)", "least_direct_gap_eV": 3.85, "least_direct_gap_at": "near k = (0.2, 0.2, 0)", "band_gap_with_spin_orbit_eV": 3.75}, "measured": ["Measured: band gap 3.1 eV.", "Measured: smallest direct gap 3.3 eV (powder, UV-visible diffuse reflectance)."], "ground_state": {"method": "r²SCAN", "program": "dft", "energy_above_hull_meV_per_atom": 5, "band_gap_eV": 2.72, "magnetic_order": "none"}, "notes_on_the_results": {"notes": ["At their nearest, the two edges' k-points lie 0.17 Å⁻¹ apart.", "The gap with spin–orbit coupling is HSE06's, less the 0.08 eV that the coupling takes from the gap in r²SCAN on this structure."]}, "run_times": {"this_property": ["HSE06 single point with band energies (34 atoms, 32 k-points, bands at 2 k-points): 1.8 min on 16 vCPUs (AMD EPYC).", "r²SCAN+SOC single point with band energies (34 atoms, 32 k-points, with a search for the band edges over many further k-points): 1.9 min on 16 vCPUs (AMD EPYC).", "Together these used 59 vCPU-minutes.", "Of these, the runs added for a study of the band edges with spin–orbit coupling (methods run: r²SCAN+SOC) used 30 vCPU-minutes.", "A calculation may also rest on runs that weren't added for it."]}}